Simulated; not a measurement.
{"formula": "Rb2KFeF6", "space_group": "Fm-3m", "property": "surface energy and band edges", "of": {"face": "(1 1 1)", "termination": "half a plane of K, with Rb at 1.28 Å beneath it as cut"}, "method": {"name": "r²SCAN+U (U = 2.5 eV on Fe) on a slab, with HSE06 for the band edges that are marked so", "program": "dft", "known_error": "Magnets with a gap are untested, and on ten faces of other crystals ionisation energies were on average 0.8 eV too low in r²SCAN and 0.4 eV off in HSE06, and up to 1.7 and 1.1 too low. No slab in those tests had a U."}, "notes": ["The slab was started in the crystal's magnetic order, and no other was tried at the face.", "The band edges are the crystal's own, and leave out the face's states in the gap.", "The moments are sizes, for each element's outermost atoms, however deep those lie. Each is within a sphere whose radius is about 0.4 of its atom's shortest bond, so a change in that bond at the face changes the value by that alone.", "The cut leaves half of one plane on each side, and a face that ends in a whole plane can have very different values.", "The cut breaks 17.6 Rb–F (3.15 Å) and 8.8 K–F (2.50 Å) bonds per nm², for the two new faces together.", "With a U, the d or f electrons at a face may have several states, and no other was sought.", "The slab is bare and stoichiometric. A learned potential (PET-OMat) chose its cut and starting positions, from which r²SCAN+U relaxed it, with its middle held. A reconstruction may have been missed.", "The remaining notes are on the crystal's structure and ground state.", "In our tests on five chlorides and bromides, the gap in r²SCAN with a U was up to 1.5 eV too narrow. We have tested no fluoride, whose gap may be several eV too narrow.", "r²SCAN+U can choose the wrong magnetic order, or give one to a crystal that really has none."], "caution": "Some of these results are doubtful; see the notes after them.", "values": {"surface_energy_J_per_m2": 0.38, "ionisation_energy_eV": 5.24, "electron_affinity_eV": 1.28, "ionisation_energy_hse06_eV": 6.18, "electron_affinity_hse06_eV": 0.88, "gap_at_face_eV": 3.86, "filled_surface_states_above_valence_top_eV": 0.1, "tensile_surface_stress_averaged_over_directions_N_per_m": 0.5, "outer_atoms_move_out_from_slab_middle_A": {"K": 0.02}, "moment_within_spheres_of_topmost_atoms_μB": {"Fe": 4.06}, "their_moment_within_spheres_in_the_crystal_μB": {"Fe": 4.09}}, "structure": {"cell": {"a": 8.872}, "sites": [["Rb", "8c", 0.25, 0.25, 0.25], ["K", "4a", 0, 0, 0], ["Fe", "4b", 0.5, 0.5, 0.5], ["F", "24e", 0.2814, 0, 0]], "relaxed_in": "r²SCAN+U (U = 2.5 eV on Fe)", "starting_structure": "a measured one from the Crystallography Open Database", "slab": {"atoms": 60, "thickness_A": 15.4, "surface_cell": {"a": 6.27, "b": 10.87, "gamma": 90.0}}}, "ground_state": {"method": "r²SCAN+U", "program": "dft", "energy_above_hull_meV_per_atom": 0, "magnetic_order": "ferromagnetic", "kind_of_order_is_decided_in_this_method": false}, "notes_on_the_results": {"notes": ["Relaxed in a learned potential, the crystal itself gains a little by distorting, which may have lowered this surface energy by up to 0.02 J/m².", "The remaining notes are on the crystal's structure and ground state.", "The magnetic order is undecided, since the lowest states are too close to rank with confidence.", "The gap depends on the order: in r²SCAN+U and on the same k-points, another state, with opposed spins and no net moment, has a gap that is 0.12 eV wider."]}, "run_times": {"this_property": ["The learned potential PET-OMat, first guess at the structure, which DFT may not use (10 atoms): 9 s on 4 vCPUs (Intel Xeon).", "The learned potential PET-OMat, screening and relaxations of candidate slabs, 3 runs (at most 96 atoms): from 81 s (1 face) to 4.7 min (7 faces) on 16 vCPUs (AMD EPYC), summing to 8.1 min.", "r²SCAN+U relaxation in a fixed cell, 6 runs (spin-polarised, cell with vacuum): from 48 s (40 atoms, 6 k-points, 5 steps) to 2.6 min (100 atoms, 4 k-points, 5 steps) on 16 vCPUs, summing to 7.4 min.", "r²SCAN+U single point, 9 runs (spin-polarised, cell with vacuum): from 22 s (40 atoms, 12 k-points) to 74 s (60 atoms, 8 k-points) on 16 vCPUs, summing to 6.4 min.", "r²SCAN+U single point, 2 runs (4 k-points, spin-polarised, cell with vacuum): 42 s (30 atoms) and 77 s (40 atoms) on 4 vCPUs (Intel Xeon).", "r²SCAN+U single point, 5 runs (spin-polarised): from 10 s (10 atoms, 96 k-points) to 45 s (20 atoms, 40 k-points) on 4 vCPUs, summing to 1.8 min.", "r²SCAN+U single point (60 atoms, 9 k-points, spin-polarised, cell with vacuum): 4 s on one H100 GPU.", "r²SCAN+U single point with band energies, 4 runs (spin-polarised, cell with vacuum): from 51 s (50 atoms, 16 k-points, bands at 10 k-points) to 2.4 min (100 atoms, 9 k-points, bands at 16 k-points) on 16 vCPUs, summing to 7.3 min.", "r²SCAN+U single point with band energies, 2 runs (10 atoms, bands at 1 k-point, spin-polarised): 8 s (3×3×3 k-mesh) and 11 s (4×4×4 k-mesh) on 4 vCPUs (Intel Xeon).", "HSE06 single point with band energies (10 atoms, 3×3×3 k-mesh, bands at 2 k-points, spin-polarised): 14 s on 16 vCPUs (Intel Xeon).", "HSE06 single point, 4 runs (4 k-points, spin-polarised, cell with vacuum): from 57 s (30 atoms) to 3.3 min (40 atoms) on 16 vCPUs, summing to 8.0 min.", "r²SCAN+U relaxation in a fixed cell (30 atoms, 9 k-points, spin-polarised, cell with vacuum, 4 steps): 62 s on 4 vCPUs (Intel Xeon Platinum 8488C).", "r²SCAN+U relaxation in a fixed cell (60 atoms, 4 k-points, spin-polarised, cell with vacuum, 5 steps): 51 s on 16 vCPUs (AMD EPYC).", "Together these used 11 vCPU-hours and 4 s of an H100.", "These runs were for 4 cuts of its faces together."]}}